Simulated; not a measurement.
{"material": "amorphous SiO₂/largely crystalline HfO₂ with an oxide layer of 50% Ba and 50% Ta", "family": "dipole layers between amorphous silica and largely crystalline hafnia", "design": {"dopant": "Ta", "codopant": "Ba", "share": 50}, "added_cations_1e14_per_cm2": {"Ba": 3.63, "Ta": 3.63}, "method": "Learned potentials made this structure. NEP89 quenched the two films, and PET-MAD relaxed them, and then, with every mass set to 25 u, melted the middle of the stack at 5000 K, held it at 3200 K for 4.5 ps, cooled it to 1400 K in 9 ps and then to 100 K, and relaxed it. r²SCAN at 500 eV (PAW, Γ point, dipole correction) then relaxed it for up to 12 steps, towards 0.12 eV/Å. Atoms tagged 0 stayed where the potentials put them, and those tagged 2 moved as one body. The undoped stacks' and crystalline oxides' values were calculated beforehand in the DFT code, with the same PAW files. A threshold shift is the vacuum step of a blank, which is the same stack with a layer of HfO₂, less this stack's.", "check_against_measurements": "This method missed its check: for six elements, differences between mean shifts were 0.32 V off, where 0.25 was allowed and predicting no change gives 0.44. That supports a large change's direction, and not its size. The other quantities are unchecked. No measured shift was compared for Ba.", "limits": "There is no silicon channel, gate metal or fixed charge, and the layer was put at the interface by hand. The potentials have no explicit long-range electrostatics. PET-MAD's energies favour large dipoles more than r²SCAN's do, so it probably exaggerates differences between layers. The slab's free faces can set its gap. The melt's height is fixed by an assumed volume for each oxide, which the added thickness mostly repeats.", "note": "This is one small glass. Its step scatters from glass to glass by 0.6 to 1.2 V, depending on the layer, so only the mean of many is a prediction. A state's shares are as the DFT code divides it among the atoms, and another division would give other shares.", "zero_of_the_shifts": "The blank only adds HfO₂ to HfO₂, which should shift nothing, yet its vacuum step lies 0.26 ± 0.05 V from that of the stack with no layer, for an unknown cause. So the zero of these shifts is unsure by about that much, and those from the blank were mostly more negative than the measured ones.", "threshold_shift_of_all_cells_V": {"mean": -0.731, "standard_error": 0.082, "cells": 128, "mean_from_the_stack_with_no_layer": -0.466}, "r2SCAN": {"vacuum_step_hafnia_less_silica_eV": -2.871, "slab_gap_eV": 1.473, "highest_filled_state_shares": {"O": 0.93, "Si": 0.07, "Hf": 0.0, "Ta": 0.0, "Ba": 0.0}, "lowest_empty_state_shares": {"O": 0.36, "Si": 0.0, "Hf": 0.13, "Ta": 0.49, "Ba": 0.01}, "threshold_shift_V": 0.872, "largest_force_left_eV_per_angstrom": 0.254, "dopants": {"Ba": {"effective_coordination_number": 5.15, "oxygen_bond_angstrom": 2.663, "share_of_its_oxygens_on_Si": 0.5, "share_of_its_oxygens_on_Hf": 0.4}, "Ta": {"effective_coordination_number": 5.47, "oxygen_bond_angstrom": 1.98, "share_of_its_oxygens_on_Si": 0.09, "share_of_its_oxygens_on_Hf": 0.82}}, "Si_O_Si_bridges": 42, "oxygens_on_one_Si": 11, "O_O_bonds": 0}, "HSE06_on_that_structure": {"vacuum_step_hafnia_less_silica_eV": -3.055, "slab_gap_eV": 2.54}, "structure_from_the_learned_potentials": {"cell_angstrom": [10.5, 10.5, 29.0], "elements": "O O O O Si O O Si O O O Si O O Si O O Si O O O O O O O O O O Si O Si O Si O O Si O Si O O O O Si O Si O O Si O O Si Si Si O O Si O O O O O Si Si O Si Si O Si Si Si O O O O O O O O O O O Hf Hf O Hf Hf O O O O O O O O O O O O O Hf O Hf O Hf O O O Hf O O O O Hf O O O O O Hf O Hf O Hf Hf Hf Hf Hf Hf Hf Hf O O O Hf Hf O O Hf O O O Hf O Hf O Ta Ba Ta O O O O O O Ba Ta O Ba O O Ta O Ba O O O", "tags": "1011110101001111001100110100100110001000100101010101011100000001010010011121111122212121112221212222221212111222111122121121111121221222222211121111111111111111111111", "positions_angstrom": [[1.315, 1.76, 9.849], [8.316, 8.392, 5.23], [4.808, 4.624, 12.153], [2.308, 1.697, 12.267], [2.71, 1.954, 10.693], [0.769, 7.581, 13.076], [6.318, 6.711, 5.052], [3.699, 4.892, 10.983], [1.421, 1.264, 5.305], [5.234, 2.616, 8.654], [6.534, 1.057, 5.73], [5.37, 5.598, 5.743], [2.946, 7.469, 8.801], [4.314, 5.479, 9.605], [9.417, 7.61, 10.36], [2.262, 4.074, 13.818], [9.181, 1.003, 5.372], [1.27, 0.757, 8.602], [6.472, 9.254, 11.863], [8.971, 7.488, 11.892], [0.269, 9.429, 5.506], [5.67, 9.144, 5.538], [6.595, 10.019, 15.035], [2.508, 5.868, 11.563], [2.613, 5.385, 7.346], [2.64, 8.41, 11.369], [7.86, 4.992, 7.908], [8.038, 2.604, 7.088], [5.304, 3.768, 13.462], [3.978, 0.631, 5.506], [2.709, 4.539, 5.962], [8.907, 6.356, 9.58], [1.978, 8.323, 9.797], [3.137, 3.019, 6.259], [5.168, 0.045, 7.804], [8.206, 8.943, 8.13], [1.512, 9.77, 9.263], [0.126, 0.5, 5.889], [1.202, 4.577, 5.37], [2.591, 0.856, 7.675], [3.007, 3.512, 10.593], [9.595, 8.329, 7.552], [6.825, 8.054, 5.813], [8.542, 0.55, 11.681], [2.78, 1.459, 6.174], [3.917, 0.941, 10.254], [8.992, 4.563, 5.568], [2.253, 7.202, 12.453], [10.44, 6.802, 5.578], [10.259, 1.263, 18.023], [10.389, 5.257, 6.05], [2.628, 2.506, 13.666], [3.793, 6.082, 8.187], [1.844, 1.602, 14.762], [9.477, 3.801, 9.79], [7.384, 10.229, 11.023], [3.939, 5.173, 5.074], [8.042, 10.459, 7.565], [7.034, 8.044, 7.442], [0.086, 0.824, 7.501], [4.993, 6.322, 7.144], [9.786, 8.22, 5.936], [7.77, 4.099, 6.558], [8.416, 8.922, 9.786], [9.235, 4.966, 8.777], [5.207, 1.121, 9.084], [6.305, 4.276, 5.9], [5.329, 0.082, 6.181], [9.665, 7.304, 13.328], [7.97, 1.132, 6.453], [10.423, 5.112, 7.685], [6.503, 0.534, 9.936], [7.478, 1.467, 18.098], [1.926, 2.558, 18.65], [5.827, 7.055, 23.894], [7.325, 7.129, 20.168], [7.237, 3.507, 19.975], [10.338, 3.572, 20.279], [7.458, 8.896, 18.017], [4.601, 1.606, 18.369], [8.589, 1.804, 22.132], [1.869, 8.8, 23.521], [4.456, 0.052, 22.421], [7.678, 4.706, 15.92], [9.703, 3.554, 22.421], [6.258, 5.178, 19.804], [5.867, 5.298, 21.938], [10.274, 3.379, 16.016], [4.756, 6.938, 20.098], [7.003, 6.118, 18.049], [8.268, 7.05, 23.947], [3.017, 0.051, 23.945], [3.34, 5.302, 22.133], [9.882, 0.083, 20.25], [0.576, 7.053, 23.893], [4.656, 3.601, 20.238], [5.827, 3.551, 23.896], [0.619, 8.8, 21.936], [3.017, 3.551, 23.949], [1.868, 5.301, 23.521], [8.268, 0.051, 23.945], [7.121, 8.8, 23.522], [9.032, 8.498, 14.272], [1.869, 1.799, 23.521], [1.956, 7.124, 20.1], [0.617, 5.302, 21.934], [2.031, 0.099, 19.886], [0.883, 8.806, 19.865], [4.676, 8.905, 18.326], [3.34, 1.803, 22.132], [8.591, 8.801, 22.132], [8.588, 5.302, 22.131], [8.726, 7.158, 18.587], [2.552, 5.159, 18.854], [4.732, 0.004, 20.29], [3.14, 7.101, 13.818], [8.268, 3.553, 23.948], [5.867, 1.793, 21.939], [1.324, 2.265, 16.605], [0.617, 1.792, 21.937], [3.684, 3.54, 18.37], [9.021, 7.244, 16.525], [7.12, 1.8, 23.523], [6.142, 8.772, 19.818], [3.41, 7.074, 18.594], [0.727, 5.393, 19.803], [0.587, 1.749, 19.841], [9.784, 5.362, 15.989], [4.454, 3.553, 22.425], [6.2, 1.784, 19.779], [3.017, 7.051, 23.946], [5.868, 8.799, 21.938], [7.314, 10.469, 20.008], [9.706, 0.052, 22.419], [7.12, 5.301, 23.523], [3.34, 8.801, 22.131], [0.577, 3.553, 23.89], [4.455, 7.053, 22.422], [5.827, 0.052, 23.894], [0.576, 0.052, 23.893], [2.799, 3.667, 16.479], [2.894, 5.473, 15.184], [2.518, 0.498, 17.066], [9.705, 7.052, 22.419], [10.004, 5.538, 18.194], [8.69, 0.052, 18.452], [4.604, 9.893, 13.094], [6.118, 5.602, 16.364], [5.415, 4.403, 17.853], [6.435, 7.337, 15.691], [1.173, 6.152, 15.865], [2.232, 8.698, 18.209], [6.784, 3.227, 13.417], [9.493, 5.866, 14.024], [0.847, 8.899, 15.966], [3.476, 10.435, 18.578], [4.29, 2.454, 13.732], [7.697, 2.018, 15.533], [0.507, 7.686, 10.157], [8.91, 10.222, 16.456], [7.752, 8.793, 15.721], [9.986, 7.052, 20.289], [9.061, 2.971, 11.901], [4.013, 6.35, 16.748], [5.032, 4.768, 14.811], [9.999, 8.846, 18.426]]}, "structure_after_r2SCAN": {"cell_angstrom": [10.5, 10.5, 29.0], "elements": "O O O O Si O O Si O O O Si O O Si O O Si O O O O O O O O O O Si O Si O Si O O Si O Si O O O O Si O Si O O Si O O Si Si Si O O Si O O O O O Si Si O Si Si O Si Si Si O O O O O O O O O O O Hf Hf O Hf Hf O O O O O O O O O O O O O Hf O Hf O Hf O O O Hf O O O O Hf O O O O O Hf O Hf O Hf Hf Hf Hf Hf Hf Hf Hf O O O Hf Hf O O Hf O O O Hf O Hf O Ta Ba Ta O O O O O O Ba Ta O Ba O O Ta O Ba O O O", "tags": "1011110101001111001100110100100110001000100101010101011100000001010010011121111122212121112221212222221212111222111122121121111121221222222211121111111111111111111111", "positions_angstrom": [[1.336, 1.774, 9.833], [8.316, 8.392, 5.23], [4.993, 4.523, 12.043], [2.387, 1.647, 12.175], [2.775, 1.914, 10.608], [1.008, 7.526, 13.012], [6.318, 6.711, 5.052], [3.854, 4.807, 10.913], [1.421, 1.264, 5.305], [5.675, 2.483, 8.999], [6.534, 1.057, 5.73], [5.37, 5.598, 5.743], [3.01, 7.485, 8.755], [4.401, 5.457, 9.548], [9.529, 7.561, 10.302], [2.509, 3.975, 13.721], [9.181, 1.003, 5.372], [1.27, 0.757, 8.602], [7.0, 9.112, 12.127], [9.169, 7.369, 11.837], [0.269, 9.429, 5.506], [5.67, 9.144, 5.538], [6.865, 9.95, 15.016], [2.673, 5.785, 11.515], [2.613, 5.385, 7.346], [2.792, 8.359, 11.287], [7.86, 4.992, 7.908], [8.038, 2.604, 7.088], [5.542, 3.62, 13.293], [3.978, 0.631, 5.506], [2.709, 4.539, 5.962], [8.917, 6.382, 9.505], [2.048, 8.325, 9.752], [3.137, 3.019, 6.259], [5.168, 0.045, 7.804], [8.206, 8.943, 8.13], [1.532, 9.774, 9.277], [0.126, 0.5, 5.889], [1.202, 4.577, 5.37], [2.591, 0.856, 7.675], [3.12, 3.456, 10.502], [9.595, 8.329, 7.552], [6.825, 8.054, 5.813], [8.776, 0.542, 11.355], [2.78, 1.459, 6.174], [3.925, 0.846, 10.196], [8.992, 4.563, 5.568], [2.472, 7.135, 12.375], [10.44, 6.802, 5.578], [10.638, 1.144, 17.84], [10.389, 5.257, 6.05], [2.843, 2.406, 13.545], [3.793, 6.082, 8.187], [2.102, 1.471, 14.643], [9.541, 3.837, 9.802], [7.632, 10.029, 11.003], [3.939, 5.173, 5.074], [8.042, 10.459, 7.565], [7.034, 8.044, 7.442], [0.086, 0.824, 7.501], [4.993, 6.322, 7.144], [9.786, 8.22, 5.936], [7.77, 4.099, 6.558], [8.492, 8.88, 9.786], [9.235, 4.966, 8.777], [5.341, 0.993, 9.162], [6.305, 4.276, 5.9], [5.329, 0.082, 6.181], [9.911, 7.212, 13.235], [7.97, 1.132, 6.453], [10.423, 5.112, 7.685], [6.356, 0.028, 10.104], [7.86, 1.364, 17.92], [2.331, 2.398, 18.502], [6.233, 6.914, 23.692], [7.704, 7.005, 19.985], [7.623, 3.375, 19.793], [10.725, 3.432, 20.092], [7.8, 8.767, 17.83], [4.973, 1.468, 18.179], [8.995, 1.663, 21.93], [2.275, 8.66, 23.319], [4.862, -0.089, 22.219], [8.011, 4.548, 15.718], [10.109, 3.413, 22.219], [6.635, 5.031, 19.597], [6.274, 5.158, 21.736], [10.605, 3.256, 15.86], [5.132, 6.807, 19.903], [7.359, 5.987, 17.86], [8.675, 6.909, 23.745], [3.423, -0.089, 23.743], [3.746, 5.161, 21.931], [10.259, -0.053, 20.058], [0.982, 6.913, 23.691], [5.046, 3.455, 20.044], [6.233, 3.41, 23.694], [1.025, 8.659, 21.734], [3.423, 3.41, 23.746], [2.275, 5.16, 23.318], [8.674, -0.09, 23.743], [7.527, 8.66, 23.32], [9.315, 8.42, 14.167], [2.276, 1.659, 23.319], [2.329, 6.988, 19.913], [1.024, 5.161, 21.732], [2.404, -0.044, 19.698], [1.252, 8.666, 19.654], [5.028, 8.771, 18.124], [3.746, 1.662, 21.93], [8.997, 8.66, 21.93], [8.995, 5.162, 21.929], [9.092, 7.02, 18.394], [2.924, 5.009, 18.7], [5.114, -0.138, 20.094], [3.391, 7.023, 13.714], [8.674, 3.412, 23.746], [6.273, 1.653, 21.737], [1.647, 2.153, 16.458], [1.023, 1.652, 21.735], [4.058, 3.408, 18.164], [9.368, 7.109, 16.364], [7.526, 1.659, 23.321], [6.51, 8.632, 19.605], [3.77, 6.943, 18.413], [1.097, 5.255, 19.604], [0.965, 1.61, 19.651], [10.119, 5.234, 15.83], [4.86, 3.412, 22.223], [6.581, 1.658, 19.568], [3.423, 6.91, 23.744], [6.274, 8.659, 21.736], [7.69, 10.326, 19.813], [10.112, -0.088, 22.217], [7.526, 5.161, 23.321], [3.746, 8.661, 21.929], [0.983, 3.413, 23.688], [4.861, 6.913, 22.22], [6.233, -0.088, 23.692], [0.982, -0.089, 23.691], [3.136, 3.542, 16.323], [3.21, 5.374, 15.034], [2.872, 0.369, 16.885], [10.112, 6.912, 22.217], [10.353, 5.39, 18.02], [9.058, -0.073, 18.259], [4.846, 9.941, 12.564], [6.47, 5.447, 16.172], [5.804, 4.242, 17.671], [6.772, 7.186, 15.52], [1.505, 6.034, 15.747], [2.583, 8.557, 18.016], [7.006, 3.041, 13.232], [9.793, 5.756, 13.898], [1.167, 8.788, 15.741], [3.835, 10.308, 18.375], [4.499, 2.321, 13.534], [8.031, 1.875, 15.328], [0.613, 7.623, 10.095], [9.259, 10.102, 16.302], [8.01, 8.69, 15.592], [10.371, 6.912, 20.096], [9.355, 2.864, 11.841], [4.363, 6.186, 16.597], [5.336, 4.607, 14.657], [10.346, 8.713, 18.247]]}, "run_times": ["melt and quench of 2 cells with the learned potential PET-MAD, 64 runs (166 atoms): 1,967 to 9,373 s each on 4 vCPUs (AMD EPYC, Intel Xeon).", "r²SCAN relaxation, 128 runs (166 atoms): 128 to 1,095 s each on 16 vCPUs (AMD EPYC, Intel Xeon).", "HSE06 single point, 4 runs (166 atoms): 546 to 1,048 s each on 16 vCPUs (AMD EPYC, Intel Xeon)."]}